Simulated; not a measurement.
{"formula": "BiFeO4", "space_group": "Cmmm", "property": "refractive index and optical absorption", "method": {"name": "r²SCAN+U by independent particles, moved to HSE06's gap, without excitons, local fields, phonons or spin–orbit coupling", "program": "dft", "known_error": "We have no test on magnets, and in our tests on 54 other crystals with direct gaps over 1.2 eV, it missed the refractive index measured below the gap by 3% on average."}, "notes": ["HSE06 can hold up moments and open a false gap in a compound that is really a metal, as many with one d electron or a mixed valence are.", "The onsets share the error of HSE06's gap. In our tests on 44 magnetic insulators of 3d metals, HSE06 missed the measured gap, mostly an edge of absorption, by 0.7 eV on average, and was usually too wide.", "The remaining notes are on the crystal's structure and ground state.", "In our tests on oxides, the gap in r²SCAN with a U missed measured ones by 0.5 eV on average, and was about as often too wide as too narrow.", "r²SCAN+U can choose the wrong magnetic order, or give one to a crystal that really has none."], "caution": "Some of these results are doubtful; see the notes after them.", "structure": {"cell": {"a": 6.603, "b": 6.774, "c": 3.243}, "sites": [["Bi", "2a", 0, 0, 0], ["Fe", "2c", 0.5, 0, 0.5], ["O", "4g", 0.3143, 0, 0], ["O", "4j", 0, 0.203, 0.5]], "relaxed_in": "r²SCAN+U (U = 2.5 eV on Fe)", "starting_structure": "a calculated one from the Alexandria database"}, "values": {"refractive_index_at_long_wavelengths": 2.53, "electronic_permittivity": 6.39, "refractive_index_at_589_nm": 2.95, "refractive_index_at_589_nm_by_polarisation": {"along a": 3.23, "along b": 2.87, "along c": 2.75}, "birefringence_at_long_wavelengths": 0.166, "birefringence_at_589_nm": 0.486, "abbe_number": null, "onset_of_direct_absorption_at_1_per_μm_eV": 1.74, "onset_above_band_gap_eV": 0.48, "onset_of_direct_absorption_at_10_per_μm_eV": 2.47, "direct_absorption_at_589_nm_per_μm": 4.1, "efficiency_of_an_ideal_solar_cell_0.5_μm_thick_by_direct_absorption_percent": 19.0}, "ground_state": {"method": "r²SCAN+U", "program": "dft", "energy_above_hull_meV_per_atom": 42, "magnetic_order": "antiferromagnetic"}, "notes_on_the_results": {"notes": ["Every transition is moved up by 0.66 eV, which makes the least direct gap 1.26 eV, as in HSE06. That is also its band gap.", "The transition across r²SCAN+U's least direct gap is forbidden or nearly so: its Kane energy 2|p|²/m is under 0.01 eV. The first transition at that point whose mean Kane energy is 1 eV or more lies 0.72 eV higher.", "Direct absorption that is under 1 per μm, but can still matter in a thick piece, begins at the least direct gap of 1.26 eV.", "Some polarisation reaches 1 per μm at 1.71 eV, and at 2.32 eV all of them do, a spread of 0.60 eV. By axis, it is first reached at 1.75 eV along a, 1.71 eV along b and 2.32 eV along c.", "Up to 8 eV, the mean ε₂, smoothed by 0.1 eV, has peaks of 6.0 at 3.4 eV, 6.9 at 4.4 eV and 4.7 at 5.9 eV.", "Light of 589 nm lies above the direct gap, so the index there is the real part of a complex one, which we haven't tested and which can change fast with the wavelength. The mean index rises by 0.1629 from 656 to 486 nm, for an Abbe number of 12.0, which doesn't count, since the crystal absorbs at or near those wavelengths.", "Sunlight (AM1.5G) offers 37.1 mA/cm² above the band gap of 1.26 eV, of which a film 500 nm thick on a mirror, with no reflection at its front, absorbs 21.7. With only the radiative loss of a perfect absorber with that gap, a film's efficiency would be 19.0%. That is as uncertain as the absorption near the edge.", "The shift exceeds the gap that it corrects, so the strength of the absorption near the edge is uncertain. Where that absorption is strong, the index is uncertain too, even at long wavelengths. In a magnet one shift for all transitions is crude, and those within an ion's own shell, which colour many such crystals, are missing. Its magnetic order, with its orbitals, has less symmetry than the given structure, and so adds to any difference between polarisations. Domains, or warmth, would average that part out. If p, d or f levels of Bi form a band edge, spin–orbit coupling mixes them, which can brighten a weak or forbidden transition, though not one that parity forbids, and can shrink the spread between polarisations.", "The order of its spins splits polarisations that the given structure makes alike, so the spread of the onsets is unsure, and the birefringence may owe something to that order."]}, "run_times": {"this_property": ["HSE06 single point with band energies (12 atoms, 50 k-points, bands at 2 k-points, spin-polarised): 21 s on 16 vCPUs (AMD EPYC).", "r²SCAN+U single point with independent-particle optics (12 atoms, 256 k-points, 64-point k-mesh for the optics, 99 bands, k·p interpolation between the k-points, spin-polarised): 33 s on 16 vCPUs (AMD EPYC).", "r²SCAN+U single point with independent-particle optics (12 atoms, 256 k-points, 1 k-point for the optics, 26 empty bands, spin-polarised): 27 s on 16 vCPUs (AMD EPYC).", "Together these used 22 vCPU-minutes."]}}